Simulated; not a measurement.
{"formula": "Ba2Au3Ge5", "space_group": "Ibam", "property": "plasma frequency and Fermi velocity", "method": {"name": "r²SCAN", "program": "The DFT code and BoltzTraP2 26.3.1", "known_error": "In our tests on 28 metals, its plasma frequencies missed the measured ones by 13% in the median and were mostly too high, most of all in the magnets Fe and FeSn, at 1.7 and 2.6 times the measured."}, "notes": ["BoltzTraP2 interpolated the bands from 4426 irreducible k-points. The sums over the Fermi surface are at 300 K, without spin–orbit coupling. The plasma frequency is Drude's, unscreened. All electrons are taken to have one mean free path λ, which isn't calculated. Correlations that make electrons heavier are left out."], "structure": {"cell": {"a": 10.513, "b": 13.172, "c": 6.579}, "sites": [["Ba", "8j", 0.2465, 0.3772, 0], ["Au", "4a", 0, 0, 0.25], ["Au", "8j", 0.1208, 0.6292, 0], ["Ge", "4b", 0.5, 0, 0.25], ["Ge", "8g", 0, 0.2454, 0.25], ["Ge", "8j", 0.1283, 0.1253, 0]], "relaxed_in": "r²SCAN", "starting_structure": "a calculated one from the Alexandria database"}, "values": {"plasma_frequency_eV": 3.54, "rms_fermi_velocity_1e5_m_per_s": 5.91, "resistivity_times_mean_free_path_1e-16_ohm_m2": 25.7, "lowest_plasma_frequency_eV": 2.6, "highest_plasma_frequency_eV": 3.99, "resistivity_times_mean_free_path_along_best_axis_1e-16_ohm_m2": 19.8, "resistivity_times_mean_free_path_along_worst_axis_1e-16_ohm_m2": 51.4}, "ground_state": {"method": "r²SCAN", "program": "dft", "energy_above_hull_meV_per_atom": 11, "magnetic_order": "none"}, "notes_on_the_results": {"notes": ["The plasma frequency is 3.99 eV along b, 3.87 along c and 2.60 along a, with a root mean square of 3.54. On their own k-mesh, these sums have 0.31 states per eV and atom at the Fermi level.", "The resistivity times λ is 19.8 × 10⁻¹⁶ Ω m² along c, 21.4 along b and 51.4 along a, with a harmonic mean of 25.7."]}, "run_times": {"this_property": ["r²SCAN single point with band energies, 16 runs (20 atoms, 96 k-points): from 13 s (bands at 38 k-points) to 4.9 min (bands at 885 k-points) on 16 vCPUs, summing to 39 min.", "BoltzTraP2, band interpolation and Boltzmann transport, 5 runs (20 atoms, 6 bands): from 3 s (38 irreducible k-points) to 12 s (1,408 irreducible k-points) on 4 vCPUs (AMD EPYC), summing to 30 s.", "BoltzTraP2, band interpolation and Boltzmann transport (20 atoms, 6 bands, 4,426 irreducible k-points): 48 s on 32 vCPUs (AMD EPYC).", "Together these used 11 vCPU-hours."]}}